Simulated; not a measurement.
{"formula": "YCoB5O10", "space_group": "P2_1/c", "property": "relaxed structure and formation energy", "method": {"name": "r²SCAN+U (U = 2.3 eV on Co)", "program": "dft", "known_error": "On oxides and halides with a U in our tests, it missed measured formation enthalpies by 0.03 eV per atom and volumes by 1% on average. Its competing phases and elements may have used any of our builds. Put on one zero, their energies agreed within 0.13 meV per atom in nine of ten, but about one magnetic run in fifty ended in another state."}, "notes": ["A learned potential took the relaxation's first steps, and DFT finished it. No distortion of lower symmetry was looked for, except any that an order of spins or orbitals brings, so the crystal may be unstable against one.", "The hull is built from a list of measured and predicted phases of these elements, in the same method. Most of those were relaxed by a learned potential and then loosely by DFT, which in a few left the potential's cell as it was.", "The energies of the metals with a U, and of O₂, F₂ and Cl₂, each have a shift that is fitted to measured formation enthalpies.", "A label such as B1 counts that element's sites, in the structure's order.", "Our list of phases has no other structure of this formula, so none was compared.", "In our tests on oxides, the gap in r²SCAN with a U missed measured ones by 0.5 eV on average, and was about as often too wide as too narrow.", "r²SCAN+U can choose the wrong magnetic order, or give one to a crystal that really has none."], "caution": "Some of these results are doubtful; see the notes after them.", "values": {"formation_energy_eV_per_atom": -2.766, "energy_above_hull_meV_per_atom": 0, "band_gap_eV": 3.93, "gap_is_direct": true, "least_direct_gap_eV": 3.93, "density_g_per_cm3": 3.96, "volume_Å3_per_atom": 8.92, "magnetic_order": "ferromagnetic", "kind_of_order_is_decided_in_this_method": false, "net_moment_μB_per_formula_unit": 3.0, "dimensions_of_bonding": 3, "is_polar": false, "nearest_neighbours_Å": {"B–O": 1.34, "Co–O": 2.05, "Y–O": 2.25}, "neighbours": {"Y": "10 O at 2.25 to 2.88 Å", "Co": "6 O at 2.05 to 2.35 Å", "B1, B3 and B4": "4 O at 1.45 to 1.50 Å", "B2 and B5": "3 O at 1.34 to 1.39 Å", "O1 and O6": "2 B at 1.37 to 1.46 Å (121 to 122° apart) and 1 Y at 2.39 to 2.48 Å", "O2": "2 B at 1.47 and 1.48 Å (124° apart) and 2 Y at 2.53 and 2.69 Å", "O3": "1 B at 1.34 Å and 2 Y at 2.25 and 2.32 Å", "O4": "2 B at 1.47 and 1.48 Å (121° apart), 1 Co at 2.35 Å and 1 Y at 2.40 Å", "O5": "2 B at 1.49 Å (122° apart), 1 Co at 2.16 Å and 1 Y at 2.88 Å", "O7 and O10": "2 B at 1.36 to 1.49 Å (120 to 124° apart) and 1 Co at 2.07 to 2.09 Å", "O8": "2 B at 1.36 and 1.50 Å (122° apart) and 1 Y at 2.71 Å", "O9": "1 B at 1.37 Å, 2 Co at 2.05 and 2.14 Å and 1 Y at 2.41 Å"}, "shortest_distances_of_other_pairs_Å": {"Y–B": 2.72, "Co–Co": 3.22, "Y–Co": 3.5, "Y–Y": 3.96}, "lowest_mixture_of_other_formulas": [{"formula": "CoB4O7", "space_group": "Pbca", "share_of_atoms": 0.706, "formation_energy_eV_per_atom": -2.457, "structure_is_from": "the Materials Project"}, {"formula": "YBO3", "space_group": "C2/c", "share_of_atoms": 0.294, "formation_energy_eV_per_atom": -3.467, "structure_is_by_analogy": true}], "energy_above_that_mixture_meV_per_atom": -12}, "measured": ["Measured at an unlisted temperature: a = 8.514 Å, b = 7.602 Å, c = 12.251 Å and β = 130.05° (Zhurnal Neorganicheskoi Khimii 25, 364, 1980; COD 1511537). The relaxed volume is 0.1% smaller. In the measured cell, the relaxed fractional coordinates put every atom within 0.07 Å of its measured place.", "Measured: volume 8.93 Å³/atom (diffraction)."], "structure": {"cell": {"a": 8.539, "b": 7.595, "c": 12.262, "beta": 130.3}, "sites": [["Y", "4e", 0.0564, 0.1846, 0.2405], ["Co", "4e", 0.4697, 0.5958, 0.8701], ["B", "4e", 0.085, 0.6745, 0.6035], ["B", "4e", 0.1511, 0.6006, 0.9919], ["B", "4e", 0.278, 0.0322, 0.0558], ["B", "4e", 0.3392, 0.5742, 0.2547], ["B", "4e", 0.4769, 0.1878, 0.9107], ["O", "4e", 0.0247, 0.7301, 0.9784], ["O", "4e", 0.0964, 0.1098, 0.9195], ["O", "4e", 0.1135, 0.5531, 0.8715], ["O", "4e", 0.1929, 0.7069, 0.2287], ["O", "4e", 0.2302, 0.5277, 0.6474], ["O", "4e", 0.3126, 0.0911, 0.8013], ["O", "4e", 0.3076, 0.5328, 0.1231], ["O", "4e", 0.3281, 0.6255, 0.5097], ["O", "4e", 0.4216, 0.1519, 0.4279], ["O", "4e", 0.4554, 0.1483, 0.1387]], "relaxed_in": "r²SCAN+U (U = 2.3 eV on Co)", "before_relaxation": {"source": "a measured one from the Crystallography Open Database", "space_group": "P2_1/c", "cell": {"a": 8.514, "b": 7.602, "c": 12.251, "beta": 130.05}, "sites": [["Y", "4e", 0.0561, 0.1828, 0.24], ["Co", "4e", 0.4667, 0.5946, 0.8696], ["B", "4e", 0.0818, 0.6777, 0.6025], ["B", "4e", 0.156, 0.5998, 0.9898], ["B", "4e", 0.2757, 0.0321, 0.0537], ["B", "4e", 0.3347, 0.573, 0.2511], ["B", "4e", 0.4797, 0.1885, 0.9131], ["O", "4e", 0.023, 0.7303, 0.9766], ["O", "4e", 0.0979, 0.1113, 0.9194], ["O", "4e", 0.1165, 0.5566, 0.8706], ["O", "4e", 0.189, 0.7055, 0.2275], ["O", "4e", 0.2306, 0.5279, 0.6487], ["O", "4e", 0.3083, 0.0942, 0.797], ["O", "4e", 0.3078, 0.5319, 0.1223], ["O", "4e", 0.328, 0.6253, 0.5089], ["O", "4e", 0.4202, 0.1506, 0.428], ["O", "4e", 0.4582, 0.149, 0.1408]]}}, "notes_on_the_results": {"notes": ["Through its 10 O, Y shares edges with 2 Y, 1 Co and 5 B, and corners with 2 Co and 7 B. Through its 6 O, Co shares edges with 1 Y, 1 Co and 2 B, and corners with 2 Y and 6 B. Through its 3 to 4 O, each B shares edges with 0 to 2 Y and 0 to 1 Co, and corners with 1 to 2 Y, 0 to 2 Co and 2 to 4 B (B–O–B 120 to 124°).", "The formation energy is relative to hcp Y (ferromagnetic in r²SCAN, unlike the real metal; the moments lower that metal by about 40 meV per Y atom), Co's fitted energy, α-rhombohedral B and O₂'s fitted energy.", "The relaxed crystal is itself among the listed phases, one from the Materials Project, and the Materials Project or the COD lists a sample in its space group.", "The magnetic order is undecided, since the lowest states are too close to rank with confidence.", "Occupations of the d shells' natural orbitals, out of 1 for each spin, with U = 2.3 eV on Co: Co, majority 1.00 × 4, 0.99 and minority 1.00, 0.99, 0.11, 0.08, 0.04.", "The electrons with a U may settle in several states, and this is the lowest that a search found in this cell.", "The band gap is direct, at a point near k = (0.4, 0, −0.22). Both edges of the gap belong to the minority spin. The valence bands are as high at a point near k = (0.4, 0.33, −0.56), to within 0.01 eV. The conduction bands are as low at the zone-boundary point k = (0.5, 0, 0), to within 0.01 eV. Here k is in the reciprocal axes of the conventional cell."]}, "run_times": {"relaxation_and_ground_state": ["The learned potential PET-OMat, first guess at the structure, which DFT may not use (68 atoms): 31 s on 4 vCPUs (AMD EPYC).", "r²SCAN+U single point, 24 runs: from 14 s (68 atoms, 3×3×3 k-mesh, light settings) to 3.3 min (68 atoms, 75 k-points, spin-polarised) on 16 vCPUs, summing to 26 min.", "r²SCAN+U search for the lowest filling of the orbitals (68 atoms, 4 k-points, spin-polarised, light settings): 4.8 min on 16 vCPUs (AMD EPYC).", "r²SCAN+U search for the lowest filling of the orbitals (68 atoms, 4 k-points, spin-polarised, light settings): 1.8 min on 4 vCPUs (AMD EPYC).", "r²SCAN+U relaxation (68 atoms, 3×3×3 k-mesh, spin-polarised, 6 steps): 55 s on 16 vCPUs (AMD EPYC).", "r²SCAN+U single point with band energies, 2 runs (68 atoms, 75 k-points, spin-polarised): 97 s (bands at 54 k-points) and 1.9 min (bands at 70 k-points) on 16 vCPUs (AMD EPYC).", "Together these used 9.5 vCPU-hours."]}}